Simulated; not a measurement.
{"formula": "SrSi7P10", "space_group": "P1", "property": "point defect", "of": {"defect": "interstitial Sr"}, "method": {"name": "r²SCAN supercell at one k-point, searched from several starting structures in PBEsol, corrected for its size, and set against HSE06's band edges", "program": "VASP 6.6.1, with our DFT code for the band edges and the permittivity, and pydefect 0.10.1 for the correction", "known_error": "This sort of defect wasn't checked systematically, but donors' levels deeper than 0.1 eV were 0.4 eV from measured ones on average, and anion vacancies' 0.6 eV; formation energies were 0.5 eV off for Schottky and Frenkel pairs, nearly all in halides, and a like calculation of neutral oxygen vacancies was 0.8 eV off."}, "notes": ["Charges from +2 to 0 were calculated, in a supercell of 54 atoms whose images lie 9.5 Å apart. There, at one mean-value k-point, away from Γ, VASP relaxed six defect structures with PBEsol, and then, with r²SCAN, the best at each charge that the defect held. A relaxation stops, often at its first step in the second functional, once it is predicted to gain under 4 meV more in the first or 8 meV in the second, and that gain is counted. One that runs out of steps may have up to 50 meV left. The size correction (after Kumagai and Oba) uses a static permittivity of 14.8 to 19.0 by axis.", "Only its likeliest places were calculated, so a lower one may have been missed. Only the nearest neighbours are listed, so longer bonds may be left out."], "caution": "Some of these results are doubtful; see the notes after them.", "values": {"host_band_gap_eV": 1.36, "stable_charges": [2, 1, 0], "further_charges_may_be_stable": true, "transition_levels": [{"charges": "+2/+1", "above_valence_band_eV": 1.28, "below_conduction_band_eV": 0.08, "kind": "shallow donor"}, {"charges": "+1/0", "above_valence_band_eV": 1.34, "below_conduction_band_eV": 0.02, "kind": "shallow donor"}], "formation_energy_with_fermi_level_at_valence_band_top_eV": {"+2": 1.36, "+1": 2.64, "0": 3.98}, "formation_energy_with_fermi_level_in_mid_gap_eV": 2.72, "growth_for_these_energies": {"favours_the_defect": "most", "chemical_potentials_from_elements_at_0_K_eV": {"Sr": -2.93}, "in_equilibrium_with": ["solid SiP from the Materials Project", "solid Sr₃Si₈P₁₄ (structure by analogy)"]}, "opposite_growth": {"chemical_potentials_from_elements_at_0_K_eV": {"Sr": -3.21}, "in_equilibrium_with": ["solid SiP from the Materials Project", "solid SiP₂ from the Materials Project"], "adds_to_formation_energy_eV": 0.29}}, "structure": {"cell": {"a": 6.185, "b": 8.095, "c": 8.193, "alpha": 106.77, "beta": 99.14, "gamma": 105.19}, "sites": [["Sr", "1a", -0.0001, 0.0031, 0.0009], ["Si", "1a", 0.0431, 0.8233, 0.4481], ["Si", "1a", 0.2342, 0.5837, 0.0865], ["Si", "1a", 0.4197, 0.2963, 0.7406], ["Si", "1a", 0.4875, 0.6384, 0.5226], ["Si", "1a", 0.5702, 0.0096, 0.363], ["Si", "1a", 0.6662, 0.3803, 0.1713], ["Si", "1a", 0.9501, 0.4617, 0.6196], ["P", "1a", 0.1027, 0.3513, 0.8182], ["P", "1a", 0.2136, 0.7252, 0.6468], ["P", "1a", 0.28, 0.092, 0.4569], ["P", "1a", 0.3508, 0.4269, 0.2509], ["P", "1a", 0.443, 0.8462, 0.081], ["P", "1a", 0.5452, 0.1608, 0.9139], ["P", "1a", 0.6722, 0.5546, 0.7285], ["P", "1a", 0.7579, 0.9046, 0.5586], ["P", "1a", 0.8392, 0.2518, 0.3473], ["P", "1a", 0.9161, 0.6389, 0.1644]], "relaxed_in": "r²SCAN", "starting_structure": "a calculated one from the Open Quantum Materials Database"}, "ground_state": {"method": "r²SCAN", "program": "our DFT code", "energy_above_hull_meV_per_atom": 0, "magnetic_order": "none"}, "notes_on_the_results": {"notes": ["Aligned by the mean electrostatic potential, HSE06's valence-band top lies 0.28 eV below r²SCAN's, and its conduction-band bottom 0.08 eV above r²SCAN's, whose gap is 1.00 eV with the supercell's settings. Unless it is said below, a deep level stays put while those edges move, so its depth changes by that edge's shift.", "The level (+2/+1) is shallow: no deeper state of its electron was found by a search that began in PBEsol, and a hydrogen-like model with a calculated band mass of 0.38 free-electron masses binds it by roughly 0.077 eV. The level (+1/0) is shallow: no deeper state of its electron was found by a search that began in PBEsol, and a hydrogen-like model with a calculated band mass of 0.38 free-electron masses binds it by roughly 0.019 eV.", "At a charge of +2, it has 4 P at 2.71 to 3.09 Å and 1 Sr at 3.14 Å, and one Sr atom has moved 1.2 Å away from it.", "From its element at 0 K, whatever else that would form, it costs 2.93 eV less.", "No run was made at a negative charge, since the search stops where PBEsol shows no level of the defect's own for more electrons, so such a state isn't ruled out.", "The remaining notes are on the crystal's structure and ground state.", "At its size, the gap in r²SCAN is typically 20 to 40% too narrow, by our tests, and can be under half the real one."]}, "run_times": {"this_property": ["Our DFT code, r²SCAN single point (18 atoms, 36 k-points): 31 s on 4 vCPUs (AMD EPYC).", "Our DFT code, HSE06 single point with band energies (18 atoms, 45 k-points, bands at 5 k-points): 3.4 min on 32 vCPUs (AMD EPYC).", "Our DFT code, r²SCAN single point with band energies (18 atoms, 60 k-points, bands at 4 k-points): 13 s on 16 vCPUs (AMD EPYC).", "Our DFT code, r²SCAN DFPT Γ-point phonons, permittivity and Born charges with their ground state (18 atoms, 80 k-points, further k-points of its own for the field's response): 3.3 min on 16 vCPUs (AMD EPYC).", "pydefect, finite-size charge corrections, 5 runs: 2 to 3 s each on 4 vCPUs, summing to 12 s.", "Its runs, timed or not, include those on the perfect crystal, and any on an element, but not those behind its hull of competing phases."]}}